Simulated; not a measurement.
{"formula": "AgBr", "space_group": "Fm-3m", "property": "the elastic constants, and the bulk, shear and Young's moduli", "method": {"name": "small strains, starting from the crystal as relaxed in vdW-DF3-opt2", "program": "VASP 6.6.1", "run_in": "vdW-DF3-opt2", "as_run": ["VASP strained the relaxed crystal, in vdW-DF3-opt2."], "in_general": "The cell is strained slightly along each independent direction, its atoms are relaxed, and the elastic constants are read from the stresses, in the ground state's own method and magnetic order. The moduli are Hill's means for a dense polycrystal at 0 K. They say how a perfect crystal gives at first, and nothing of when it yields or breaks. Our DFT code, VASP or ABINIT gives the forces and stresses, and our own scripts fit the constants to them. Outside our DFT code they also relax the atoms, and they correct VASP's stress for its cutoff."}, "notes": ["VASP strained the relaxed crystal, in vdW-DF3-opt2."], "values": {"bulk_modulus_in_GPa": 48, "shear_modulus_in_GPa": 10, "Young's_modulus_in_GPa": 29}, "structure": {"cell": {"a": 5.743}, "sites": [["Ag", "4a", 0, 0, 0], ["Br", "4b", 0.5, 0.5, 0.5]], "relaxed_in": "vdW-DF3-opt2", "starting_structure": "a measured one from the Crystallography Open Database"}, "notes_on_the_results": {"notes": ["Elastic constants in GPa (atoms relaxed under strains of about 1%): C₁₁ = 73.7, C₁₂ = 35.0, C₄₄ = 6.6.", "A polycrystal, by Hill's mean: bulk modulus 47.9 GPa, shear modulus 10.3 GPa, Young's modulus 28.9 GPa, Poisson's ratio 0.40."]}, "run_times": {"this_calculation": ["The learned potential PET-OMat, finite-difference Hessian to precondition DFT's relaxation, 2 runs (2 atoms): 1 s each on 4 vCPUs (AMD EPYC).", "VASP, vdW-DF3-opt2 relaxation in a fixed cell for the elastic constants, 2 runs (2 atoms, 10×10×10 k-mesh, 1 step): 33 to 36 s each on 16 vCPUs (AMD EPYC).", "Together these used 19 vCPU-minutes."]}}